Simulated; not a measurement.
{"formula": "Mg16TiAl12", "space_group": "I-43m", "property": "electric field gradients and quadrupole couplings", "method": {"name": "r²SCAN", "program": "dft", "known_error": "In our tests on 74 crystals, none a known magnet or with a U, 83 quadrupole couplings lay typically 10% from the measured ones, but small ones can be far off, and in four salts with nearly degenerate d orbitals Fe's Mössbauer splittings were mostly 1.6 to 3 times too large."}, "notes": ["The gradients are for atoms at rest. Vzz is the tensor's principal value of largest size. A coupling is the size of eQVzz/h, for the isotope's tabulated quadrupole moment Q (Stone, IAEA, INDC(NDS)-0833, 2021). A site's number counts its element's sites in the structure's order.", "The gradients are those of the magnetic state, whose order, uneven filling of the orbitals or slight distortion can give a site a gradient or an asymmetry that the structure's symmetry forbids. Where it makes a site's atoms differ, the largest is given. An NQR line leaves out the hyperfine field of that order, which would split it.", "The remaining notes are on the crystal's structure and ground state.", "r²SCAN can give a metal moments that are too large, or that the real one lacks, and can choose the wrong order."], "caution": "Some of these results are doubtful; see the notes after them.", "structure": {"cell": {"a": 10.396}, "sites": [["Mg", "8c", 0.1715, 0.1715, 0.1715], ["Mg", "24g", 0.143, 0.143, 0.4599], ["Ti", "2a", 0, 0, 0], ["Al", "24g", 0.0894, 0.0894, 0.7261]], "relaxed_in": "r²SCAN", "starting_structure": "a calculated one from the Materials Project"}, "values": {"sites": {"Mg1": {"Vzz_1e21_V_per_m2": -0.33, "asymmetry": 0.0, "isotope": "25Mg", "quadrupole_coupling_size_MHz": 1.59, "highest_NQR_line_MHz": 0.478}, "Mg2": {"Vzz_1e21_V_per_m2": 0.21, "asymmetry": 0.25, "isotope": "25Mg", "quadrupole_coupling_size_MHz": 1.01, "highest_NQR_line_MHz": 0.301}, "Ti": {"Vzz_1e21_V_per_m2": 0.0}, "Al": {"Vzz_1e21_V_per_m2": -0.55, "asymmetry": 0.41, "Vzz_axis": "at 59° to its shortest bond (to Al)", "isotope": "27Al", "quadrupole_coupling_size_MHz": 1.95, "highest_NQR_line_MHz": 0.566}}}, "ground_state": {"method": "r²SCAN", "program": "dft", "energy_above_hull_meV_per_atom": 49, "magnetic_order": "ferromagnetic", "kind_of_order_is_decided_in_this_method": false}, "notes_on_the_results": {"notes": ["At Al, a coarser mesh of k-points changes the gradient by 7%.", "By Löwdin's projections, Al's p orbital along the axis of Vzz holds 1.10 electrons, and the two across it 0.98 each on average. These counts move charge from anions to cations, so they compare only between sites with like neighbours, and to about 0.03 electron. In our tests an imbalance of under 0.2 electron followed the gradient poorly.", "At Mg1 and Mg2, a coarser mesh of k-points may change the gradient by up to a quarter, or by 0.04 × 10²¹ V/m² where it is small.", "The remaining notes are on the crystal's structure and ground state.", "Learned potentials relaxed some other structures of this formula and put them higher, and DFT didn't calculate them, so one may still be lower.", "The magnetic order is undecided, since the lowest states are too close to rank with confidence."]}, "run_times": {"this_property": ["r²SCAN single point with electric field gradients, 2 runs (29 atoms, spin-polarised): 46 s (5×5×5 k-mesh) and 51 s (6×6×6 k-mesh) on 16 vCPUs (Intel Xeon).", "r²SCAN single point (29 atoms, 6×6×6 k-mesh, spin-polarised): 65 s on 16 vCPUs (Intel Xeon).", "Together these used 43 vCPU-minutes."]}}